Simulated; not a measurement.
{"title": "A matched pair for the selective deposition of Mo: MoOF₄, with no inhibitor, on oxidised W and on SiO₂", "precursor": "MoOF₄ [tetrafluorooxomolybdenum]", "co-reactant": "H₂ [hydrogen]", "series": ["Selective deposition: MoOF₄ [tetrafluorooxomolybdenum], with no inhibitor, on two surfaces. The first is each member in turn, and the second is amorphous SiO₂ with 4.1 OH per nm²", "Selective deposition: each precursor, with no inhibitor, on two surfaces. The first is amorphous WO₃ with 4.1 OH per nm² (a model of tungsten's native oxide), and the second is amorphous SiO₂ with 4.1 OH per nm²"], "method": "Plane-wave PAW DFT, on periodic slabs. Learned potentials quenched any glass and proposed the poses and paths, and r²SCAN+rVV10 refined the lowest, so it gives the structures, bond lengths and charges. The other functionals' energies are single points on those structures, with hybrids only where the slab has a gap. A lower pose or path may exist, and only a few sorts of first reaction were searched.", "known_errors": "Such calculations failed our test of whether they predict a measured selectivity. A kinetic rule, which we fixed beforehand, turned their energies into a call of growth on one surface, on the other, or with no selectivity. It was right for 22 of 50 published cases (44%), where always saying “no selectivity” is right for 25. Of the 25 selective cases it got 6 and had 3 backwards, and it called 9 of the other 25 selective. Where all the functionals agreed it was right for 19 of 38. On 24 further cases it got 11, as does that same guess. This tests the slabs, the energies and that rule together, and says nothing of any one energy's accuracy. The simpler comparisons of rates that are given here weren't tested themselves, and neither they nor the methods' agreement should be read as a forecast of whether or where a film grows. Each surface is one small, ideal patch, which is taken to stay as it is. A rate is that of the most reactive site that was found, however scarce, so a face with few such sites can seem as reactive as one with many. Steps, grain boundaries, dirt, later reactions, the precursor's decomposition in the gas and the growth of nuclei are left out, so a ratio of first steps' rates isn't a film's selectivity. This method's transition states missed our check against measurements: r²SCAN+rVV10 put 18 of 19, mostly of small molecules on silicon and metals, lower against the gas than experiments do, and was off by 0.38 eV on average (76% of their mean size, or 3.7 decades in a rate at 250 °C), and rev-vdW-DF2 by 0.30 eV (59%). A second check judged r²SCAN+rVV10's mean errors by pass marks that we fixed beforehand. Its measurements are mostly of small molecules, and its desorptions mostly of weakly bound ones, near 200 K. The 55 free-energy barriers to desorption from metals were 22% off, mostly too high, which passes, but is no better than guessing one value for all (rev-vdW-DF2 was 30% off, mostly too low, and misses). Without Au and Ag r²SCAN+rVV10's error is 32%, which would miss. The 31 on bare oxides and graphite were 18% off, which passes (rev-vdW-DF2 was 29% off, and misses). The 20 prefactors of desorption were 1.5 decades off, mostly too high, which only just passes, but is no better than guessing one value for all. The 16 free-energy barriers to a first reaction on metals were 26% off, mostly too low, which misses (rev-vdW-DF2 was 26% off, mostly too low, and misses). The 14 free-energy barriers to a layer's decomposition on metals were 51% off, mostly too high, which misses, and is no better than guessing one value for all (rev-vdW-DF2 was 50% off, and misses). The worst was four times too high, in a perfect layer that left its fragments no free site, and 3 more layers gave no value. The 10 chances that a precursor reacts at a collision were 4.2 decades off, too high in 8, which misses, and is no better than guessing one value for all (rev-vdW-DF2 was 4.0 decades off, too high in 8, and misses). About half of those references are our estimates from the dose that saturates a face, whereas the calculation is for its best site. The 12 chances that H₂ or CH₄ reacts at a collision with a metal were 1.6 decades off, too high in 12, which passes (rev-vdW-DF2 was 1.0 decades off, too high in 10, and passes). The 43 full layers' densities were 27% off, which misses. On metals the outcome was right for 42 of 43 molecules that react on heating, and 18 of 27 that leave whole, which misses. Another 5 of its slowest cases hadn't ended. No rate was checked for a precursor of Mo, Ru or Hf, on a native oxide, or for any precursor on a layer. The SiO₂ slab isn't in its lowest form. The values here count from the slab as it was prepared, unless they say otherwise.", "definitions": "Energies are electronic ones, in eV, with no zero-point term. A binding energy, a top and a reaction energy count from the surface and the molecule apart, and are negative where they lie lower. A reaction's top is its highest saddle, or what stands in for one, and its products may lie higher still. Its barrier is that top above the whole molecule's bound state, as it's given. No barrier was searched between that state and the gas or a path's start, so the desorption barrier is taken as the binding's size. A reaction's values are those of the site where its path was followed, and its product may lie lower at another. A table of the fastest reaction's rates takes each method's own fastest at each temperature. A star marks what is bound to the surface, and ·H a molecule or ligand that has taken up a hydrogen.", "rates": {"about": "Rates are by transition-state theory, from each named method's energies on r²SCAN+rVV10's structures, with a value for each temperature. The spread is the range of the methods' logarithms. rev-vdW-DF2 and optB88-vdW are close kin, so their agreement shows little. Gases are ideal, with their translation, rigid rotation, symmetry number and spin. Calculated vibrations are r²SCAN+rVV10's harmonic ones, of the whole molecule and of the surface's light atoms that it engages. A small imaginary one counts as real, and any under 50 cm⁻¹ is raised to that. Estimated vibrations come from a rule of ours, which turns a gas's rigid motions into soft vibrations and is fitted to calculated ones, so their prefactors are only typical ones. On 919 calculated states, most of them outside that fit, it misses the free energy's thermal part by 12% on average (about 13-fold in a rate at 280 °C), and by far more with bulky ligands, so it's shifted to match a like calculated state where there is one. Where H₂ meets a precursor's fragment, the estimate for a top or an added product is instead the median of the like calculated ones, which misses those by 7% on average. Every site is taken to cover 0.2 nm², to match the calculated one, to ignore its neighbours and to trap each molecule that strikes it while it's empty. Desorption follows from that by detailed balance. “At once” marks a constant over kT/h, about 10¹³ s⁻¹, where this theory fails and no spread is given. A reaction's rate is how fast an unreacted site is converted for good, if that were its only reaction. A product can fall back until its by-product leaves, or until a further step uses it up, which is assumed to take a second. Only the time that a site spends unreacted is counted, so a rate can exceed that step's. The rate includes the wait for a molecule, so it can't exceed the collisions, and methods that all reach that limit may still differ on the barrier. Tunnelling, other conformers and a weakly bound molecule's free gliding are left out, so the spread isn't the whole error. These are single steps on an ideal face, and not rates of growth.", "celsius": [250, 400, 550], "pressures_Pa": {"co-reactant": 100}}, "surfaces": {"oxidised W": {"is": "amorphous WO₃ with 4.1 OH per nm² (a model of tungsten's native oxide)", "note": "This is one patch of 1.5 nm² of one glass, whose sites differ from each other and from other patches'. All of its W is W(VI), where a real native oxide has lower oxides and the metal beneath it, which can take or give electrons.", "slab's_band_edges_from_the_vacuum_eV": {"r²SCAN+rVV10": {"highest_filled": -8.19, "lowest_empty": -5.36}, "HSE06-D3(BJ)": {"highest_filled": -8.97, "lowest_empty": -5.14}}}, "SiO₂": {"is": "amorphous SiO₂ with 4.1 OH per nm²", "note": "This is one patch of 1.5 nm² of one glass, whose sites differ from each other and from other patches'. It has strained small rings, and hollows about 5 Å deep.", "slab's_band_edges_from_the_vacuum_eV": {"r²SCAN+rVV10": {"highest_filled": -8.15, "lowest_empty": -1.93}, "HSE06-D3(BJ)": {"highest_filled": -9.09, "lowest_empty": -1.75}}}}, "precursor_on_the_clean_surfaces": {"oxidised W": {"cell": "1.46 nm², 105 atoms before the gas, 1×1 k-points and 570 eV", "doubts": ["Some of these results are doubtful; see the notes after them."], "whole_molecule": {"held_by": "1 bond between its Mo and the face's O and 2 hydrogen bonds between its F and the face's H", "shortest_distances_Å": {"its Mo to the face's O": 2.29, "its F to the face's H": 1.7}, "bader_charge_of_the_bound_molecule_e": -0.05, "binding_energy_eV": {"r²SCAN+rVV10": -1.05, "rev-vdW-DF2": -0.8, "optB88-vdW": -0.99, "HSE06-D3(BJ)": -1.0, "ωB97M-V": -1.04, "spread": "0.25 eV (24%)"}, "vibrations": "calculated", "desorption": {"log10_prefactor_per_second_at_400_C": 16.8, "log10_rate_constant_per_second": {"r²SCAN+rVV10": [8.2, 10.2, 11.4], "rev-vdW-DF2": [12.0, 12.9], "optB88-vdW": [8.7, 11.7], "HSE06-D3(BJ)": [8.7, 10.5, 11.6], "ωB97M-V": [8.3, 10.2, 11.4]}}}, "fastest_reaction_by_r²SCAN+rVV10_at_400_C": {"equation": "O–H* + MoOF₄ → O–MoOF₃* + HF", "doubts": ["Its rate, and any one energy for its whole equation, let the by-product leave as the product takes its settled form, which has more bonds to the face. No barrier to that was searched for, so the rate is an upper limit.", "Some of these results are doubtful; see the notes after them."], "sort": "exchange of its F with the face's O–H", "lengths_at_its_top_Å": {"O–Mo, forming": 2.59}, "reaction_energy_with_the_by_product_in_the_gas_eV": {"r²SCAN+rVV10": -0.16, "rev-vdW-DF2": -0.04, "optB88-vdW": -0.18, "HSE06-D3(BJ)": -0.19, "ωB97M-V": -0.16, "spread": "0.15 eV (94%)"}, "vibrations": "calculated", "log10_prefactor_per_second_at_400_C": 12.6, "notes_on_the_results": {"doubts": ["Its top is that of an earlier step, on the one way that DFT traced back from its path's start, and another way might be lower."]}}, "other_reactions": [{"equation": "MoOF₄ → MoOF₃* + F*", "r²SCAN+rVV10": {"reaction_energy_eV": -0.9}, "notes_on_the_results": {"doubts": ["At 400 °C its product mostly falls back."]}}], "notes_on_the_results": {"doubts": ["D3's coefficients for W switch near these structures, by a step of about 0.13 eV for each such atom, so HSE06-D3(BJ)'s values are less sure."]}}, "SiO₂": {"cell": "1.45 nm², 101 atoms before the gas, 1×1 k-points and 570 eV", "whole_molecule": {"held_by": "1 bond between its Mo and the face's O and 1 hydrogen bond between its F and the face's H", "shortest_distances_Å": {"its Mo to the face's O": 2.35, "its F to the face's H": 1.87}, "its_most_stretched_bond": "Mo–F, by 3%", "bader_charge_of_the_bound_molecule_e": -0.07, "binding_energy_eV": {"r²SCAN+rVV10": -1.06, "rev-vdW-DF2": -0.86, "optB88-vdW": -0.98, "HSE06-D3(BJ)": -0.99, "ωB97M-V": -1.02, "spread": "0.20 eV (19%)"}, "vibrations": "calculated", "desorption": {"log10_prefactor_per_second_at_400_C": 17.1, "log10_rate_constant_per_second": {"r²SCAN+rVV10": [8.1, 10.2, 11.4], "rev-vdW-DF2": [10.1, 11.7, 12.7], "optB88-vdW": [8.9, 10.7, 11.9], "HSE06-D3(BJ)": [8.8, 10.7, 11.8], "ωB97M-V": [8.5, 10.4, 11.6], "spread": [2.0, 1.5]}}}, "fastest_reaction_by_r²SCAN+rVV10_at_400_C": {"equation": "O–H* + MoOF₄ → O–MoOF₃* + HF", "sort": "exchange of its F with the face's O–H", "lengths_at_its_top_Å": {"O–H, parting": 1.03, "H–F, forming": 1.41, "Mo–O, forming": 2.06}, "reaction_energy_with_the_by_product_in_the_gas_eV": {"r²SCAN+rVV10": -0.51, "rev-vdW-DF2": -0.34, "optB88-vdW": -0.46, "HSE06-D3(BJ)": -0.55, "ωB97M-V": -0.55, "spread": "0.21 eV (41%)"}, "desorption_barrier_of_the_by_product_eV": {"r²SCAN+rVV10": 0.29, "rev-vdW-DF2": 0.25, "optB88-vdW": 0.25, "HSE06-D3(BJ)": 0.2, "ωB97M-V": 0.18, "spread": "0.11 eV (38%)"}, "vibrations": "calculated", "log10_prefactor_per_second_at_400_C": 12.5}, "other_reactions": [{"equation": "O–H* + MoOF₄ → O–MoF₄(OH)*", "r²SCAN+rVV10": {"reaction_energy_eV": -0.4}, "notes_on_the_results": {"doubts": ["At 400 °C its product mostly falls back."]}}, {"equation": "MoOF₄ → MoOF₃* + F*, opening one of the face's Si–O bonds", "r²SCAN+rVV10": {"reaction_energy_eV": -1.48}, "notes_on_the_results": {"doubts": ["At 400 °C its product mostly falls back."]}}]}}, "co_reactant_on_the_clean_surface": {"oxidised W": {"cell": "1.46 nm², 105 atoms before the gas, 1×1 k-points and 540 eV", "doubts": ["Some of these results are doubtful; see the notes after them."], "whole_molecule": {"held_by": "no bond or hydrogen bond, going by distances", "shortest_distances_Å": {"its H to the face's H": 2.03}, "bader_charge_of_the_bound_molecule_e": 0.01, "binding_energy_eV": {"r²SCAN+rVV10": -0.1, "rev-vdW-DF2": -0.09, "optB88-vdW": -0.11, "HSE06-D3(BJ)": -0.12, "ωB97M-V": -0.1, "spread": "0.03 eV (30%)"}, "vibrations": "calculated", "desorption": {"log10_rate_constant_per_second": {"r²SCAN+rVV10": ["at once", "at once", 13.2], "rev-vdW-DF2": ["at once", "at once", 13.2], "optB88-vdW": ["at once", 13.1, 13.1], "HSE06-D3(BJ)": [13.0, 13.0, 13.0], "ωB97M-V": ["at once", "at once", 13.2], "spread": [null, null, 0.2]}}}, "fastest_reaction_by_r²SCAN+rVV10_at_400_C": {"equation": "OH* + H₂ → H* + H₂O", "doubts": ["Some of these results are doubtful; see the notes after them."], "sort": "condensation of its H–H with the face's O–H group", "lengths_at_its_top_Å": {"H–H, parting": 0.91, "H–O, forming": 1.34, "W–H, forming": 1.92}, "barrier_eV": {"rev-vdW-DF2": 1.65, "optB88-vdW": 1.72, "HSE06-D3(BJ)": 1.66, "ωB97M-V": 1.85}, "top_eV": {"rev-vdW-DF2": 1.56, "optB88-vdW": 1.61, "HSE06-D3(BJ)": 1.53, "ωB97M-V": 1.75}, "reaction_energy_with_the_by_product_in_the_gas_eV": {"r²SCAN+rVV10": 1.24, "rev-vdW-DF2": 1.17, "optB88-vdW": 1.23, "HSE06-D3(BJ)": 0.98, "ωB97M-V": 1.02, "spread": "0.26 eV (21%)"}, "vibrations": "calculated and estimated", "notes_on_the_results": {"doubts": ["A constrained structure stands in for its transition state, so its rate is rough."]}}, "other_reactions": [{"equation": "H₂ → H* + H*", "r²SCAN+rVV10": {"top_eV": 1.65, "reaction_energy_eV": 0.95}, "notes_on_the_results": {"doubts": ["At 400 °C its product mostly falls back."]}}], "notes_on_the_results": {"doubts": ["D3's coefficients for W switch near these structures, by a step of about 0.12 eV for each such atom, so HSE06-D3(BJ)'s values are less sure."]}}}, "co_reactant_on_what_the_precursor_leaves_at_250_C": {"oxidised W": {"cell": "1.46 nm², 109 atoms before the gas, 1×1 k-points and 570 eV", "doubts": ["Some of these results are doubtful; see the notes after them."], "whole_molecule": {"held_by": "no bond or hydrogen bond, going by distances", "shortest_distances_Å": {"its H to the face's O": 2.71}, "bader_charge_of_the_bound_molecule_e": 0.01, "binding_energy_eV": {"r²SCAN+rVV10": -0.12, "rev-vdW-DF2": -0.17, "optB88-vdW": -0.18, "HSE06-D3(BJ)": -0.03, "ωB97M-V": -0.02, "spread": "0.16 eV (133%)"}, "vibrations": "calculated", "desorption": {"log10_prefactor_per_second_at_400_C": 12.2, "log10_rate_constant_per_second": {"r²SCAN+rVV10": [12.2, 12.2, 12.2], "rev-vdW-DF2": [11.7, 11.8, 11.9], "optB88-vdW": [11.5, 11.7, 11.8], "HSE06-D3(BJ)": [13.0, 12.9, 12.7], "ωB97M-V": ["at once", 12.9, 12.8], "spread": [null, 1.2, 1.0]}}}, "fastest_reaction_by_r²SCAN+rVV10_at_400_C": {"equation": "MoOF₃* + H₂ → MoHOF₂* + HF", "sort": "transfer of its hydrogen to the fragment's F", "lengths_at_its_top_Å": {"H–H, parting": 0.97, "H–F, forming": 1.16, "Mo–H, forming": 1.93}, "barrier_eV": {"r²SCAN+rVV10": 1.46, "rev-vdW-DF2": 1.44, "optB88-vdW": 1.5, "HSE06-D3(BJ)": 1.44}, "top_eV": {"r²SCAN+rVV10": 1.34, "rev-vdW-DF2": 1.27, "optB88-vdW": 1.31, "HSE06-D3(BJ)": 1.41}, "reaction_energy_with_the_by_product_in_the_gas_eV": {"r²SCAN+rVV10": 1.63, "rev-vdW-DF2": 1.55, "optB88-vdW": 1.63, "HSE06-D3(BJ)": 1.46}, "the_same_with_the_product_settled_to_a_lower_form_which_the_rates_do_not_use_eV": {"r²SCAN+rVV10": 1.34, "rev-vdW-DF2": 1.26, "optB88-vdW": 1.32, "HSE06-D3(BJ)": 1.13, "ωB97M-V": 1.01, "spread": "0.33 eV (25%)"}, "desorption_barrier_of_the_by_product_eV": {"r²SCAN+rVV10": 0.5, "rev-vdW-DF2": 0.45, "optB88-vdW": 0.49, "HSE06-D3(BJ)": 0.39, "ωB97M-V": 0.33, "spread": "0.17 eV (34%)"}, "vibrations": "calculated"}, "log10_rate_of_the_fastest_reaction_per_site_per_second": {"r²SCAN+rVV10": [-9.8, -6.5, -4.5], "rev-vdW-DF2": [-9.1, -5.9, -4.1], "optB88-vdW": [-9.8, -6.4, -4.4], "HSE06-D3(BJ)": [-9.7, -6.7, -4.8], "ωB97M-V": [-11.4, -8.0, -5.8], "spread": [2.3, 2.1, 1.7]}, "other_reactions": [{"equation": "MoOF₃* + H₂ → MoHF₃(OH)*", "doubts": ["Some of these results are doubtful; see the notes after them."], "r²SCAN+rVV10": {"top_eV": 1.91, "reaction_energy_eV": 0.87}, "notes_on_the_results": {"doubts": ["Its top is a constrained structure, and no saddle.", "At 400 °C its product mostly falls back.", "Its reaction energy is that of a lower form of the product, to which no way was calculated."]}}], "notes_on_the_results": {"doubts": ["D3's coefficients for W switch near these structures, by a step of about 0.12 eV for each such atom, so HSE06-D3(BJ)'s values are less sure."]}}, "SiO₂": {"cell": "1.45 nm², 105 atoms before the gas, 1×1 k-points and 570 eV", "whole_molecule": {"held_by": "no bond or hydrogen bond, going by distances", "shortest_distances_Å": {"its H to the face's Si": 3.41}, "bader_charge_of_the_bound_molecule_e": 0.0, "binding_energy_eV": {"r²SCAN+rVV10": -0.09, "rev-vdW-DF2": -0.11, "optB88-vdW": -0.15, "HSE06-D3(BJ)": -0.12, "ωB97M-V": -0.11, "spread": "0.06 eV"}, "vibrations": "calculated", "desorption": {"log10_prefactor_per_second_at_400_C": 12.0, "log10_rate_constant_per_second": {"r²SCAN+rVV10": [12.2, 12.2, 12.1], "rev-vdW-DF2": [12.1, 12.1, 12.0], "optB88-vdW": [11.6, 11.7, 11.8], "HSE06-D3(BJ)": [11.9, 12.0, 12.0], "ωB97M-V": [12.0, 12.1, 12.0], "spread": [0.6, 0.5, 0.3]}}}, "fastest_reaction_by_r²SCAN+rVV10_at_400_C": {"equation": "MoOF₃* + H₂ → MoHOF₂* + HF", "sort": "transfer of its hydrogen to the fragment's F", "lengths_at_its_top_Å": {"H–H, parting": 0.94, "H–F, forming": 1.21, "Mo–H, forming": 1.88}, "barrier_eV": {"r²SCAN+rVV10": 1.71, "rev-vdW-DF2": 1.74, "optB88-vdW": 1.83, "HSE06-D3(BJ)": 1.79, "ωB97M-V": 1.84, "spread": "0.13 eV (8%)"}, "top_eV": {"r²SCAN+rVV10": 1.61, "rev-vdW-DF2": 1.63, "optB88-vdW": 1.68, "ωB97M-V": 1.73}, "reaction_energy_with_the_by_product_in_the_gas_eV": {"rev-vdW-DF2": 1.32, "optB88-vdW": 1.38, "HSE06-D3(BJ)": 1.09, "ωB97M-V": 1.11}, "desorption_barrier_of_the_by_product_eV": {"r²SCAN+rVV10": 0.21, "rev-vdW-DF2": 0.08, "optB88-vdW": 0.09, "HSE06-D3(BJ)": 0.02, "ωB97M-V": 0.12, "spread": "0.19 eV (90%)"}, "vibrations": "calculated", "log10_prefactor_per_second_at_400_C": 9.5}, "log10_rate_of_the_fastest_reaction_per_site_per_second": {"r²SCAN+rVV10": [-12.6, -9.1, -6.8], "rev-vdW-DF2": [-12.8, -9.2, -6.9], "optB88-vdW": [-13.3, -9.6, -7.2], "HSE06-D3(BJ)": [-13.2, -9.5, -7.2], "ωB97M-V": [-13.8, -9.9, -7.5], "spread": [1.2, 0.8, 0.7]}, "other_reactions": [{"equation": "MoOF₃* + H₂ → MoHF₃(OH)*", "r²SCAN+rVV10": {"top_eV": 2.19, "reaction_energy_eV": 1.19}, "notes_on_the_results": {"doubts": ["At 400 °C its product mostly falls back."]}}]}}, "comparison": {"about": "These are calculated steps on ideal slabs, and no forecast of whether or where a film grows, even where the methods agree. A rule that we built on such steps called 22 of 50 published cases of selective deposition rightly (44%), where always saying “no selectivity” gets 25. What follows comes from the same states as the rates above. The precursor's uptake is how often an empty site gains it for at least a second. Where the bound molecule stays that long, every collision is assumed to count, less any that a calculated saddle before that state turns back. Otherwise it's the collisions times the chance of its likeliest reaction that leaves its central atom there. It has a range where a product can fall back or carry that atom off, or where the whole molecule, if it ignored its neighbours, would fill most sites but leaves within a second, as the further step that uses that state up takes a second or no time. Where r²SCAN+rVV10 has a by-product leave within that second, its calculated exit is the further step, and gives no range.", "log10_of_the_precursor's_uptake_on_oxidised W_over_that_on_SiO₂": {"r²SCAN+rVV10": ["-1.4 to -0.1", "-1.6 to -0.1", "-1.3 to 0.1"], "rev-vdW-DF2": ["-3.1 to -0.9", "-2.4 to -0.6", "-1.8 to -0.3"], "optB88-vdW": ["-1.6 to -0.2", "-1.5 to -0.1", "-1.2 to 0.1"], "HSE06-D3(BJ)": [-1.1, -1.0, -0.7], "ωB97M-V": ["-1.0 to 0.1", "-0.7 to 0.3", -0.5], "spread": [2.1, 1.7]}, "at_400_C": "By r²SCAN+rVV10, on oxidised W the precursor is taken up by reacting (O–H* + MoOF₄ → O–MoOF₃* + HF), at about 10^2 s⁻¹, or at about 10^4 s⁻¹ if the product of another path (MoOF₄ → MoOF₃* + F*), which can fall back, is used up at once. On oxidised W part of that reaction's way has no calculated top, so the rate may be too high. On oxidised W that reaction may have an easier way than the one that is given, so the rate may be too low. On SiO₂ the precursor is taken up by reacting (O–H* + MoOF₄ → O–MoOF₃* + HF), at about 10^4 s⁻¹. Its calculated uptake is left undecided between the two by r²SCAN+rVV10, rev-vdW-DF2 and optB88-vdW, but at least tenfold faster on SiO₂ by HSE06-D3(BJ), but within tenfold on the two by ωB97M-V. It's over 1 s⁻¹ on both by all 5 methods."}}